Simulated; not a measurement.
{"formula": "Sr2In2O5", "space_group": "C2/m", "property": "shifts of the vibrations at Γ with pressure", "method": {"name": "harmonic modes at Γ, from force constants by perturbation theory in r²SCAN, in cells with 2% less and more volume, with the shape and atoms relaxed", "program": "The DFT code, with our own scripts for the modes and their slopes", "known_error": "In our tests on 14 insulators without moments, half of 62 measured slopes, all under 10 cm⁻¹ per GPa, were met within 0.4, and nine in ten within 1.1."}, "notes": ["A Grüneisen parameter is −d ln ν/d ln V, and a slope is that times the frequency over the bulk modulus, both at zero pressure and 0 K.", "In our tests, two codes' Grüneisen parameters differed by up to 0.15 for lines above 170 cm⁻¹, and mostly by up to 0.4 for those from 90 to 150, and none under 90 was compared. For a line near 90 cm⁻¹ that pressure softens fast, they were −5.9 and −4.4.", "Polar modes are taken at their transverse frequencies.", "The cell's angles change too, so the axes' changes needn't add up to the volume's.", "The remaining notes are on the crystal's structure and ground state.", "The gap of an oxide of Zn, Cd, In or tetravalent Sn in r²SCAN is often half the real one."], "caution": "The crystal's structure or ground state is in some doubt; see the notes after the results.", "values": {"highest_mode_slope_cm-1_per_GPa": 6.8, "highest_mode_gruneisen_parameter": 1.47, "least_gruneisen_parameter_of_modes_from_50_cm-1": 0.14, "modes": [{"frequency_cm-1": 104, "symmetry": "Ag", "allowed_in": "Raman", "gruneisen_parameter": 2.3, "slope_cm-1_per_GPa": 1.9, "kinetic_energy_and_motion": "Sr 72%, In 26%"}, {"frequency_cm-1": 105, "symmetry": "Bu", "allowed_in": "infrared", "gruneisen_parameter": 2.8, "slope_cm-1_per_GPa": 2.4, "kinetic_energy_and_motion": "Sr 56%, In 40%"}, {"frequency_cm-1": 132, "symmetry": "Bg", "allowed_in": "Raman", "gruneisen_parameter": 1.0, "slope_cm-1_per_GPa": 1.1, "kinetic_energy_and_motion": "Sr 89%"}, {"frequency_cm-1": 146, "symmetry": "Au", "allowed_in": "infrared", "gruneisen_parameter": 1.3, "slope_cm-1_per_GPa": 1.6, "kinetic_energy_and_motion": "Sr 59%, In 38%"}, {"frequency_cm-1": 154, "symmetry": "Ag", "allowed_in": "Raman", "gruneisen_parameter": 1.5, "slope_cm-1_per_GPa": 1.9, "kinetic_energy_and_motion": "In 74%, Sr 22%"}, {"frequency_cm-1": 157, "symmetry": "Bg", "allowed_in": "Raman", "gruneisen_parameter": 0.8, "slope_cm-1_per_GPa": 1.0, "kinetic_energy_and_motion": "In 90%"}, {"frequency_cm-1": 192, "symmetry": "Ag", "allowed_in": "Raman", "gruneisen_parameter": 1.9, "slope_cm-1_per_GPa": 2.9, "kinetic_energy_and_motion": "In 66%, Sr 31%"}, {"frequency_cm-1": 192, "symmetry": "Bu", "allowed_in": "infrared", "gruneisen_parameter": 4.65, "slope_cm-1_per_GPa": 7.2, "kinetic_energy_and_motion": "O 86%; stretches In–O"}, {"frequency_cm-1": 208, "symmetry": "Bu", "allowed_in": "infrared", "gruneisen_parameter": 1.95, "slope_cm-1_per_GPa": 3.3, "kinetic_energy_and_motion": "Sr 49%, In 43%"}, {"frequency_cm-1": 231, "symmetry": "Ag", "allowed_in": "Raman", "gruneisen_parameter": 0.98, "slope_cm-1_per_GPa": 1.8, "kinetic_energy_and_motion": "Sr 72%, In 19%"}, {"frequency_cm-1": 247, "symmetry": "Bg", "allowed_in": "Raman", "gruneisen_parameter": 1.88, "slope_cm-1_per_GPa": 3.7, "kinetic_energy_and_motion": "O 95%"}, {"frequency_cm-1": 261, "symmetry": "Bu", "allowed_in": "infrared", "gruneisen_parameter": 2.87, "slope_cm-1_per_GPa": 6.0, "kinetic_energy_and_motion": "O 88%; stretches In–O"}, {"frequency_cm-1": 278, "symmetry": "Au", "allowed_in": "infrared", "gruneisen_parameter": 1.48, "slope_cm-1_per_GPa": 3.3, "kinetic_energy_and_motion": "O 93%"}, {"frequency_cm-1": 287, "symmetry": "Ag", "allowed_in": "Raman", "gruneisen_parameter": 0.14, "slope_cm-1_per_GPa": 0.3, "kinetic_energy_and_motion": "O 88%"}, {"frequency_cm-1": 303, "symmetry": "Bu", "allowed_in": "infrared", "gruneisen_parameter": 1.38, "slope_cm-1_per_GPa": 3.4, "kinetic_energy_and_motion": "O 94%"}, {"frequency_cm-1": 312, "symmetry": "Au", "allowed_in": "infrared", "gruneisen_parameter": 1.16, "slope_cm-1_per_GPa": 2.9, "kinetic_energy_and_motion": "O 94%"}, {"frequency_cm-1": 347, "symmetry": "Bu", "allowed_in": "infrared", "gruneisen_parameter": 1.17, "slope_cm-1_per_GPa": 3.3, "kinetic_energy_and_motion": "O 91%"}, {"frequency_cm-1": 361, "symmetry": "Ag", "allowed_in": "Raman", "gruneisen_parameter": 1.99, "slope_cm-1_per_GPa": 5.8, "kinetic_energy_and_motion": "O 98%; stretches In–O"}, {"frequency_cm-1": 405, "symmetry": "Bu", "allowed_in": "infrared", "gruneisen_parameter": 2.3, "slope_cm-1_per_GPa": 7.5, "kinetic_energy_and_motion": "O 98%; stretches In–O"}, {"frequency_cm-1": 412, "symmetry": "Ag", "allowed_in": "Raman", "gruneisen_parameter": 1.57, "slope_cm-1_per_GPa": 5.2, "kinetic_energy_and_motion": "O 97%; stretches In–O"}, {"frequency_cm-1": 502, "symmetry": "Au", "allowed_in": "infrared", "gruneisen_parameter": 1.64, "slope_cm-1_per_GPa": 6.7, "kinetic_energy_and_motion": "O 93%; stretches In–O"}, {"frequency_cm-1": 520, "symmetry": "Ag", "allowed_in": "Raman", "gruneisen_parameter": 1.25, "slope_cm-1_per_GPa": 5.2, "kinetic_energy_and_motion": "O 99%; stretches In–O"}, {"frequency_cm-1": 535, "symmetry": "Bu", "allowed_in": "infrared", "gruneisen_parameter": 1.54, "slope_cm-1_per_GPa": 6.6, "kinetic_energy_and_motion": "O 99%; stretches In–O"}, {"frequency_cm-1": 577, "symmetry": "Bg", "allowed_in": "Raman", "gruneisen_parameter": 1.47, "slope_cm-1_per_GPa": 6.8, "kinetic_energy_and_motion": "O 96%; stretches In–O"}], "bulk_modulus_GPa": 124, "percent_change_of_axes_for_1_percent_of_volume": {"a": 0.45, "b": 0.13, "c": 0.48}}, "structure": {"cell": {"a": 11.621, "b": 4.124, "c": 6.694, "beta": 123.84}, "sites": [["Sr", "4i", 0.3756, 0, 0.7252], ["In", "4i", 0.1117, 0, 0.8079], ["O", "2a", 0, 0, 0], ["O", "4i", 0.122, 0, 0.4998], ["O", "4i", 0.3497, 0, 0.0836]], "relaxed_in": "r²SCAN", "starting_structure": "a calculated one from the Alexandria database"}, "ground_state": {"method": "r²SCAN", "program": "dft", "energy_above_hull_meV_per_atom": 87, "magnetic_order": "none"}, "notes_on_the_results": {"notes": ["A separate calculation of its harmonic spectrum, by frozen waves, found no imaginary mode at its own wavevectors.", "The remaining notes are on the crystal's structure and ground state.", "Another structure of this formula, a measured one (COD 2002271) in space group Ima2, lies 41 meV per atom below the crystal."]}, "run_times": {"this_property": ["r²SCAN relaxation in a fixed cell, 7 runs (9 atoms, 288 k-points): from 7 s (2 steps) to 16 s (5 steps) on 16 vCPUs (AMD EPYC), summing to 80 s.", "r²SCAN DFPT Γ-point phonons with their ground state, 3 runs (9 atoms, 120 k-points): 20 to 38 s each on 16 vCPUs (Intel Xeon), summing to 78 s.", "Together these used 42 vCPU-minutes."]}}